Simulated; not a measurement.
{"formula": "HgIn2ThBr6", "space_group": "P1", "property": "plasma frequency and Fermi velocity", "method": {"name": "r²SCAN+rVV10", "program": "The DFT code and BoltzTraP2 26.3.1", "known_error": "In our tests on 28 metals, its plasma frequencies missed the measured ones by 13% in the median and were mostly too high, most of all in the magnets Fe and FeSn, at 1.7 and 2.6 times the measured."}, "caution": "Some of these results are doubtful; see the notes after them.", "structure": {"cell": {"a": 7.486, "b": 7.054, "c": 9.402, "alpha": 112.21, "beta": 122.93, "gamma": 100.81}, "sites": [["Hg", "1a", 0, 0, 0], ["In", "1a", 0.5994, 0.0077, 0.7136], ["In", "1a", 0.3248, 1.0038, 0.3417], ["Th", "1a", 1.2383, 0.4954, 0.7683], ["Br", "1a", 0.2972, 0.5427, 0.1079], ["Br", "1a", -0.0002, -0.0005, 0.524], ["Br", "1a", 0.2125, 0.4948, 0.4536], ["Br", "1a", 0.4905, -0.0011, -0.009], ["Br", "1a", 0.6997, 0.5062, -0.0391], ["Br", "1a", 0.7713, 0.4667, 0.5656]], "relaxed_in": "r²SCAN+rVV10", "starting_structure": "a calculated one from the Alexandria database"}, "values": {"plasma_frequency_eV": null, "rms_fermi_velocity_1e5_m_per_s": null, "resistivity_times_mean_free_path_1e-16_ohm_m2": null}, "ground_state": {"method": "r²SCAN+rVV10", "program": "dft", "energy_above_hull_meV_per_atom": 49, "magnetic_order": "none"}, "notes_on_the_results": {"notes": ["The sums over the Fermi surface are at 300 K, without spin–orbit coupling. The plasma frequency is Drude's, unscreened. All electrons are taken to have one mean free path λ, which isn't calculated. Correlations that make electrons heavier are left out. The figures below failed a check, so they are only a guide, and aren't given as values.", "The plasma frequency is 1.35 eV along [101], 0.25 at 17° from a and 0.08 at 2° from the normal to the ac plane, with a root mean square of 0.79. The root-mean-square velocity is 5.41 × 10⁵ m/s. On their own k-mesh, these sums have 0.027 states per eV and atom at the Fermi level.", "The resistivity times λ is 178 × 10⁻¹⁶ Ω m² along [101], 2600 at 17° from a and 21000 at 3° from the normal to the ac plane, with a harmonic mean of 495. A product of over 999 isn't given as a value, since it is only rough, and the k-mesh's noise can make it far too low.", "These figures aren't settled: between the two densest k-meshes that were used, the lowest, the middle and the highest plasma frequency differ by 0.05, 0.01 and 0.31 eV, and their root mean square by 22%.", "A plasma frequency under 0.2 eV may be mostly the k-mesh's noise.", "These figures fail our check of the slopes at some points, where the interpolated ones are about 22% too shallow.", "The remaining notes are on the crystal's structure and ground state.", "The crystal's relaxation moved far from the starting structure.", "The ground state's bands, in r²SCAN+rVV10, touch or overlap only slightly, and that functional can close a real gap."]}, "run_times": {"this_property": ["r²SCAN+rVV10 single point with band energies, 14 runs (10 atoms, 96 k-points): from 16 s (bands at 123 k-points) to 4.4 min (bands at 1,621 k-points) on 16 vCPUs (Intel Xeon), summing to 21 min.", "BoltzTraP2, band interpolation and Boltzmann transport, 4 runs (10 atoms, 2 bands): from 2 s (123 irreducible k-points) to 27 s (2,690 irreducible k-points) on 4 vCPUs (Intel Xeon), summing to 37 s.", "BoltzTraP2, band interpolation and Boltzmann transport (10 atoms, 2 bands, 8,102 irreducible k-points): 2.4 min on 32 vCPUs (Intel Xeon).", "Together these used 6.9 vCPU-hours."]}}